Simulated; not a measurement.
{"formula": "Y5SnGe2", "space_group": "I4/mcm", "property": "Mössbauer parameters", "of": {"nucleus": "119Sn"}, "method": {"name": "r²SCAN", "program": "dft", "known_error": "In our tests its isomer shifts missed 27 measured ones by 0.12 mm/s on average, and its splittings were typically a quarter off, and too large for tin(II)."}, "notes": ["The parameters are for atoms at rest. Velocities are for the γ ray of 23.87 keV. The splitting has the sign of eQVzz, for the excited level's tabulated quadrupole moment Q of −132 mb (Stone, IAEA, INDC(NDS)-0833, 2021).", "The hyperfine field rests on the calculated magnetic order, leaves out its orbital and dipolar parts, and isn't given as a value. At Sb in Pd₂MnSb it was 15% too large (Phys. Rev. C 13, OSTI 7362589).", "The isomer shift is against CaSnO₃ or SnO₂, from the density at the nucleus by a straight line that is fitted to the measured shifts of 27 sites. How well it ranks similar crystals hasn't been tested.", "Spin–orbit coupling is left out, which can move the gradients at and beside Sn. In our tests it moved some heavy elements' by next to nothing, and Bi's in Bi₂Se₃ by over half.", "The gradients are those of the magnetic state, whose order, uneven filling of the orbitals or slight distortion can give a site a gradient or an asymmetry that the structure's symmetry forbids."], "caution": "The crystal's structure or ground state is in some doubt; see the notes after the results.", "values": {"sites": {"Sn": {"isomer_shift_mm_per_s": 1.7, "quadrupole_splitting_mm_per_s": 0.08, "Vzz_1e21_V_per_m2": -0.91, "asymmetry": 0, "Vzz_axis": "along c (towards a neighbouring Y)", "contact_hyperfine_field_T": null}}}, "structure": {"cell": {"a": 7.9, "c": 13.57}, "sites": [["Y", "4c", 0, 0, 0], ["Y", "16l", 0.1559, 0.6559, 0.1411], ["Sn", "4a", 0, 0, 0.25], ["Ge", "8h", 0.3505, 0.8505, 0]], "relaxed_in": "r²SCAN", "starting_structure": "a calculated one from the Alexandria database"}, "ground_state": {"method": "r²SCAN", "program": "dft", "energy_above_hull_meV_per_atom": 31, "magnetic_order": "ferromagnetic", "kind_of_order_is_decided_in_this_method": false}, "notes_on_the_results": {"notes": ["At Sn the calculation gives a contact hyperfine field of −3.2 T, counted as positive along the crystal's net spin moment.", "By Löwdin's projections, Sn's valence shell holds 1.37 s and 3.43 p electrons, of which the p orbital along the axis of Vzz holds 1.15 electrons, and the two across it 1.14 each on average. These counts move charge from anions to cations, so they compare only between sites with like neighbours, and to about 0.03 electron. In our tests an imbalance of under 0.2 electron followed the gradient poorly. In a few test crystals an s electron was worth about +3.6 mm/s of shift, and a p electron −0.4.", "The remaining notes are on the crystal's structure and ground state.", "The magnetic order is undecided, since the lowest states are too close to rank with confidence. DFT often gives a metal weak moments that the real one lacks, so this one's may not be real."]}, "run_times": {"this_property": ["r²SCAN single point with electric field gradients, 2 runs (16 atoms, spin-polarised): 50 s (432 k-points) and 75 s (245 k-points) on 16 vCPUs.", "r²SCAN single point (16 atoms, 245 k-points, spin-polarised): 43 s on 16 vCPUs (AMD EPYC).", "Together these used 45 vCPU-minutes."]}}